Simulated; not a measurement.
{"material": "amorphous Nd₂O₃ on InP", "family": "amorphous insulators on silicon, germanium and other cubic channels", "design": {"channel": "InP", "host": "Nd", "guest": null, "share": 0.4, "nitrogen": 0}, "what": "one periodic stack of amorphous Nd₂O₃ and InP(001), with two interfaces", "formula": "In48Nd52O90P40", "method": "A stack is periodic, with two abrupt interfaces on InP(001), and has no native oxide, interlayer, hydrogen or fixed charge. Both of the channel's faces end in In. The insulator has just enough extra anions to take the electrons of the faces' cut bonds. The insulator was melted and quenched between the faces by the learned potential PET-MAD, with every mass set to 25 u, under restraints that keep the channel whole, its back bonds free of anions, the anions apart and the film unpolarised. Then r²SCAN relaxed it for up to about eight steps at one k-point, with the channel's inner planes held, and lined up the two sides by the potentials at their atoms. The insulator's edges are medians over 6 cells of the glass alone, which PET-MAD quenched and r²SCAN relaxed. They are from PBE0 with 1/ε∞ of exact exchange, in one snapshot of PET-MAD's zero-point and 300 K vibrations. The channel's edges are HSE06's at r²SCAN's lattice, with the valence edge raised as spin–orbit coupling raises r²SCAN's. The code is our DFT code, but for the channel's lattice and spin–orbit shift and the glass's ε∞, which are VASP's.", "check_against_measurements": {"summary": "This method failed its check, against internal photoemission from one group on 12 channels and photoemission from seven groups on silicon. Between channels, a change in the insulator's conduction edge over the channel's valence edge was 0.68 eV off (root mean square), where 0.5 was allowed and predicting no change gives 0.70. A change of insulator was 0.69 eV off for electrons, against 0.64, and 0.87 for holes, against 0.92. Without silica, both were about twice as far off as predicting no change. Against internal photoemission, the conduction edges of insulators other than silica lay 0.5 eV too low on silicon, on average, and 0.5 eV too high on germanium. Barriers for holes were 0.7 eV too high on average, and Al₂O₃'s and HfO₂'s on silicon 0.9 to 2.3 eV too high. Nine of the alloy channels weren't compared, SiGe among them. The channel's gap, which the barrier for electrons subtracts, is unchecked, as are the density, the permittivity and the bonds.", "properties": {}}, "known_limit": "Where our DFT code holds a lanthanide's 4f shell in the core, it uses pslibrary's PAW files with an added f projector. That projector was set by agreement with VASP, so a repeat in VASP isn't wholly independent.", "caveats": ["The potential feels no long-range field, and it sets where the ions near the interface end up, and so the interface's dipole. Melting eight pairs again in r²SCAN moved their mean barriers by up to 0.7 eV, and the standard errors leave that out.", "A stack has a gap if r²SCAN gives it over 0.3 eV at its one k-point. The others are averaged in, and the mean is unsound if they are the majority.", "The learned potential treated Nd as La. DFT has Nd with its 4f shell in the core, so the edges leave out any 4f levels.", "By our own rule, a cell is partly crystallised if its cations' strongest Bragg peak is over half a perfect crystal's. Glassy ones have 0.15 to 0.4 of it, and some lie between.", "The hybrid's gaps of these glasses can miss those of real films by about 2 eV either way. Silica's is 9.9 eV against a measured 8.9 (Afanas'ev and Stesmans, 2000)."], "this_stack": {"electron_barrier_ev": 2.606, "hole_barrier_ev": 1.017, "r2scan_gap_at_one_k_point_ev": 1.753}, "mean_of_all_stacks": {"electron_barrier_ev": 2.23, "hole_barrier_ev": 1.393, "percent_with_a_gap": 100.0}, "partly_crystallised": false, "strongest_bragg_peak_of_the_cations": 0.26, "mean_atom_of_the_channel_faces": {"bonds_to_insulator_anions": 2.0, "bonds_to_insulator_cations": 0.0, "bonds_along_the_face": 0.0, "share_with_under_four_bonds": 0.062}, "largest_force_left_ev_angstrom": 0.142, "quench_ps": 14.1, "structure_from_learned_potential": {"lattice_angstrom": [[11.81, 0.0, 0.0], [0.0, 11.81, 0.0], [0.0, 0.0, 35.535]], "sites_fractional": [["In", 0.9662, 0.9833, 0.4079], ["In", 0.295, 0.2849, 0.422], ["In", 0.0343, 0.5331, 0.4183], ["In", 0.2585, 0.7504, 0.4091], ["In", 0.4666, 0.977, 0.417], ["In", 0.7439, 0.2579, 0.412], ["In", 0.5239, 0.5134, 0.4179], ["In", 0.7415, 0.7395, 0.4112], ["P", 0.1408, 0.3807, 0.3801], ["P", 0.376, 0.1302, 0.3767], ["P", 0.1242, 0.8817, 0.3731], ["P", 0.385, 0.6192, 0.3737], ["P", 0.6304, 0.3858, 0.3719], ["P", 0.8685, 0.134, 0.3715], ["P", 0.6186, 0.8788, 0.3751], ["P", 0.8837, 0.6224, 0.3743], ["In", 0.0108, 0.2597, 0.3336], ["In", 0.2532, 0.0072, 0.3323], ["In", 0.0009, 0.7512, 0.3317], ["In", 0.2529, 0.5002, 0.3323], ["In", 0.5013, 0.2496, 0.3324], ["In", 0.7444, 0.9979, 0.3312], ["In", 0.5016, 0.7512, 0.3317], ["In", 0.7588, 0.5059, 0.3307], ["P", 0.125, 0.125, 0.2908], ["P", 0.375, 0.375, 0.2908], ["P", 0.125, 0.625, 0.2908], ["P", 0.375, 0.875, 0.2908], ["P", 0.625, 0.125, 0.2908], ["P", 0.875, 0.375, 0.2908], ["P", 0.625, 0.625, 0.2908], ["P", 0.875, 0.875, 0.2908], ["In", 0.0, 0.0, 0.2493], ["In", 0.25, 0.25, 0.2493], ["In", 0.0, 0.5, 0.2493], ["In", 0.25, 0.75, 0.2493], ["In", 0.5, 0.0, 0.2493], ["In", 0.75, 0.25, 0.2493], ["In", 0.5, 0.5, 0.2493], ["In", 0.75, 0.75, 0.2493], ["P", 0.125, 0.375, 0.2077], ["P", 0.375, 0.125, 0.2077], ["P", 0.125, 0.875, 0.2077], ["P", 0.375, 0.625, 0.2077], ["P", 0.625, 0.375, 0.2077], ["P", 0.875, 0.125, 0.2077], ["P", 0.625, 0.875, 0.2077], ["P", 0.875, 0.625, 0.2077], ["In", 0.0, 0.25, 0.1662], ["In", 0.25, 0.0, 0.1662], ["In", 0.0, 0.75, 0.1662], ["In", 0.25, 0.5, 0.1662], ["In", 0.5, 0.25, 0.1662], ["In", 0.75, 0.0, 0.1662], ["In", 0.5, 0.75, 0.1662], ["In", 0.75, 0.5, 0.1662], ["P", 0.125, 0.125, 0.1246], ["P", 0.375, 0.375, 0.1246], ["P", 0.125, 0.625, 0.1246], ["P", 0.375, 0.875, 0.1246], ["P", 0.625, 0.125, 0.1246], ["P", 0.875, 0.375, 0.1246], ["P", 0.625, 0.625, 0.1246], ["P", 0.875, 0.875, 0.1246], ["In", 0.0002, 0.9982, 0.0829], ["In", 0.2476, 0.2522, 0.0838], ["In", 0.998, 0.4994, 0.0817], ["In", 0.256, 0.7474, 0.0838], ["In", 0.4984, 0.0001, 0.0832], ["In", 0.7469, 0.2559, 0.0845], ["In", 0.5011, 0.4995, 0.0844], ["In", 0.7535, 0.7487, 0.0813], ["P", 0.1254, 0.3739, 0.0391], ["P", 0.3715, 0.1271, 0.0422], ["P", 0.1347, 0.8732, 0.0418], ["P", 0.3842, 0.6256, 0.0409], ["P", 0.6259, 0.3817, 0.0414], ["P", 0.8706, 0.1307, 0.0437], ["P", 0.624, 0.8774, 0.039], ["P", 0.8731, 0.6187, 0.0347], ["In", 0.0003, 0.2394, 0.0001], ["In", 0.234, 0.0191, 1.0], ["In", 0.0407, 0.7197, 0.0024], ["In", 0.2704, 0.4891, 0.0012], ["In", 0.4967, 0.255, 0.0027], ["In", 0.7238, 0.033, 0.0027], ["In", 0.5089, 0.7437, 0.9973], ["In", 0.7165, 0.5168, 0.9922], ["O", 0.8789, 0.6113, 0.9246], ["Nd", 0.2831, 0.9392, 0.566], ["O", 0.9327, 0.3096, 0.9517], ["O", 0.7594, 0.0536, 0.5349], ["Nd", 0.2471, 0.2481, 0.7882], ["O", 0.6339, 0.4973, 0.6164], ["Nd", 0.6547, 0.6249, 0.8082], ["Nd", 0.7802, 0.2626, 0.5502], ["Nd", 0.1953, 0.9704, 0.839], ["O", 0.0815, 0.9507, 0.7195], ["O", 0.825, 0.4778, 0.5457], ["O", 0.3722, 0.5901, 0.9026], ["O", 0.5079, 0.3306, 0.7036], ["O", 0.8001, 0.0106, 0.7897], ["Nd", 0.2378, 0.7467, 0.9242], ["O", 0.5997, 0.5597, 0.8713], ["Nd", 0.6302, 0.3135, 0.6513], ["O", 0.4704, 0.8883, 0.5452], ["O", 0.1308, 0.3724, 0.8178], ["Nd", 0.7503, 0.6373, 0.5141], ["O", 0.1283, 0.8656, 0.8883], ["O", 0.9633, 0.3984, 0.6166], ["O", 0.6436, 0.87, 0.9123], ["O", 0.1272, 0.6213, 0.8877], ["Nd", 0.47, 0.4394, 0.7586], ["Nd", 0.4875, 0.0028, 0.9216], ["Nd", 0.9926, 0.7323, 0.8562], ["Nd", 0.4926, 0.4229, 0.9164], ["Nd", 0.8073, 0.5791, 0.7208], ["O", 0.5468, 0.0314, 0.4652], ["O", 0.8792, 0.8598, 0.889], ["Nd", 0.7293, 0.8689, 0.75], ["Nd", 0.5299, 0.6256, 0.6605], ["O", 0.83, 0.9369, 0.7015], ["Nd", 0.8026, 0.7899, 0.9441], ["Nd", 0.492, 0.4701, 0.5731], ["O", 0.3892, 0.8723, 0.8746], ["O", 0.4033, 0.5762, 0.7112], ["O", 0.9093, 0.2669, 0.7896], ["O", 0.7603, 0.2196, 0.6106], ["Nd", 0.495, 0.7782, 0.4942], ["O", 0.3688, 0.8474, 0.4417], ["O", 0.9459, 0.4091, 0.8695], ["Nd", 0.041, 0.4811, 0.9268], ["O", 0.5351, 0.9393, 0.7494], ["O", 0.3493, 0.1135, 0.6942], ["Nd", 0.7624, 0.2177, 0.9297], ["O", 0.3829, 0.3704, 0.819], ["O", 0.4028, 0.5962, 0.6148], ["O", 0.4418, 0.3741, 0.443], ["Nd", 0.1131, 0.1315, 0.5041], ["Nd", 0.4672, 0.9288, 0.8156], ["Nd", 0.9842, 0.3432, 0.6773], ["Nd", 0.9586, 0.7948, 0.6774], ["O", 0.5703, 0.0489, 0.8607], ["O", 0.6389, 0.8203, 0.821], ["Nd", 0.7752, 0.4878, 0.8872], ["O", 0.8611, 0.8537, 0.4351], ["O", 0.4585, 0.6127, 0.7918], ["Nd", 0.753, 0.9668, 0.8542], ["O", 0.0398, 0.8809, 0.8128], ["Nd", 0.9618, 0.4747, 0.7996], ["O", 0.1343, 0.668, 0.4407], ["Nd", 0.5193, 0.7253, 0.8953], ["O", 0.6048, 0.1394, 0.9721], ["O", 0.6641, 0.3099, 0.8815], ["O", 0.3935, 0.1109, 0.8021], ["O", 0.9643, 0.6966, 0.5171], ["O", 0.5585, 0.6215, 0.528], ["O", 0.9953, 0.4727, 0.7301], ["Nd", 0.2486, 0.5081, 0.8481], ["O", 0.3195, 0.9709, 0.6277], ["O", 0.1335, 0.1154, 0.8839], ["O", 0.1072, 0.116, 0.8017], ["O", 0.2913, 0.3639, 0.7379], ["O", 0.1086, 0.6159, 0.8004], ["O", 0.4296, 0.2332, 0.9027], ["Nd", 0.9634, 0.0641, 0.7579], ["O", 0.1746, 0.4749, 0.5691], ["O", 0.998, 0.6762, 0.6185], ["O", 0.1144, 0.9255, 0.5221], ["O", 0.7891, 0.6675, 0.6642], ["Nd", 0.5032, 0.224, 0.4868], ["O", 0.1374, 0.2134, 0.6527], ["O", 0.4493, 0.3302, 0.6213], ["Nd", 0.1854, 0.5345, 0.7222], ["O", 0.6382, 0.6867, 0.7421], ["Nd", 0.4345, 0.7482, 0.7435], ["O", 0.4781, 0.7984, 0.6794], ["Nd", 0.0143, 0.4853, 0.5248], ["O", 0.3827, 0.3713, 0.9731], ["Nd", 0.7643, 0.2863, 0.7484], ["Nd", 0.5253, 0.2339, 0.8408], ["Nd", 0.17, 0.0274, 0.6663], ["Nd", 0.9947, 0.8211, 0.576], ["O", 0.633, 0.1259, 0.6871], ["Nd", 0.4901, 0.9764, 0.6589], ["Nd", 0.4987, 0.1346, 0.737], ["O", 0.157, 0.6069, 0.9733], ["O", 0.9897, 0.9436, 0.6321], ["Nd", 0.7499, 0.0065, 0.4742], ["O", 0.1937, 0.3879, 0.9008], ["O", 0.7488, 0.4694, 0.7736], ["O", 0.586, 0.2646, 0.7775], ["O", 0.0063, 0.8219, 0.9575], ["O", 0.1842, 0.779, 0.5827], ["O", 0.707, 0.2141, 0.4646], ["O", 0.8199, 0.012, 0.9551], ["Nd", 0.8324, 0.5602, 0.6113], ["O", 0.2033, 0.1302, 0.5602], ["O", 0.1421, 0.7073, 0.697], ["Nd", 0.8064, 0.0638, 0.6552], ["O", 0.9662, 0.4694, 0.4653], ["Nd", 0.9992, 0.229, 0.8489], ["O", 0.6343, 0.656, 0.9664], ["O", 0.8434, 0.6093, 0.8349], ["O", 0.2954, 0.8499, 0.7858], ["O", 0.6545, 0.9599, 0.6253], ["O", 0.8694, 0.116, 0.8838], ["O", 0.1087, 0.123, 0.974], ["Nd", 0.0051, 0.9961, 0.9233], ["Nd", 0.1236, 0.2951, 0.5905], ["O", 0.2834, 0.2017, 0.4723], ["O", 0.1808, 0.4525, 0.6649], ["Nd", 0.1111, 0.7889, 0.7615], ["O", 0.6764, 0.4133, 0.9473], ["O", 0.3129, 0.029, 0.9484], ["O", 0.7869, 0.7384, 0.5705], ["O", 0.4246, 0.8035, 0.9511], ["O", 0.9062, 0.742, 0.7419], ["Nd", 0.6656, 0.8988, 0.566], ["Nd", 0.2473, 0.2171, 0.9259], ["Nd", 0.1983, 0.6125, 0.6177], ["O", 0.9025, 0.18, 0.7062], ["Nd", 0.3281, 0.3086, 0.6715], ["O", 0.9809, 0.0286, 0.4634], ["O", 0.5831, 0.3078, 0.5356], ["O", 0.6816, 0.8312, 0.4982], ["Nd", 0.038, 0.8162, 0.4762], ["O", 0.6285, 0.6369, 0.4436], ["O", 0.0036, 0.277, 0.536], ["O", 0.7814, 0.3979, 0.6894]]}, "structure_after_r2scan": {"lattice_angstrom": [[11.81, 0.0, 0.0], [0.0, 11.81, 0.0], [0.0, 0.0, 35.535]], "sites_fractional": [["In", 0.9561, 0.979, 0.4125], ["In", 0.282, 0.2767, 0.4255], ["In", 0.0311, 0.5333, 0.4214], ["In", 0.2527, 0.7527, 0.4128], ["In", 0.4635, 0.9747, 0.4199], ["In", 0.7456, 0.2557, 0.4123], ["In", 0.5149, 0.5086, 0.4204], ["In", 0.7316, 0.7346, 0.4151], ["P", 0.1372, 0.3817, 0.381], ["P", 0.3717, 0.128, 0.3784], ["P", 0.1191, 0.8834, 0.3756], ["P", 0.3781, 0.6195, 0.3758], ["P", 0.627, 0.385, 0.3735], ["P", 0.8687, 0.1297, 0.3722], ["P", 0.6151, 0.8766, 0.3765], ["P", 0.8789, 0.6227, 0.3766], ["In", 0.0102, 0.2587, 0.3345], ["In", 0.2504, 0.0055, 0.3336], ["In", 0.999, 0.7499, 0.3335], ["In", 0.251, 0.4986, 0.3333], ["In", 0.4987, 0.2471, 0.334], ["In", 0.7417, 0.995, 0.3322], ["In", 0.4987, 0.7487, 0.3331], ["In", 0.7573, 0.5047, 0.3321], ["P", 0.125, 0.125, 0.2908], ["P", 0.375, 0.375, 0.2908], ["P", 0.125, 0.625, 0.2908], ["P", 0.375, 0.875, 0.2908], ["P", 0.625, 0.125, 0.2908], ["P", 0.875, 0.375, 0.2908], ["P", 0.625, 0.625, 0.2908], ["P", 0.875, 0.875, 0.2908], ["In", 0.0, 0.0, 0.2493], ["In", 0.25, 0.25, 0.2493], ["In", 0.0, 0.5, 0.2493], ["In", 0.25, 0.75, 0.2493], ["In", 0.5, 0.0, 0.2493], ["In", 0.75, 0.25, 0.2493], ["In", 0.5, 0.5, 0.2493], ["In", 0.75, 0.75, 0.2493], ["P", 0.125, 0.375, 0.2077], ["P", 0.375, 0.125, 0.2077], ["P", 0.125, 0.875, 0.2077], ["P", 0.375, 0.625, 0.2077], ["P", 0.625, 0.375, 0.2077], ["P", 0.875, 0.125, 0.2077], ["P", 0.625, 0.875, 0.2077], ["P", 0.875, 0.625, 0.2077], ["In", 0.0, 0.25, 0.1662], ["In", 0.25, 0.0, 0.1662], ["In", 0.0, 0.75, 0.1662], ["In", 0.25, 0.5, 0.1662], ["In", 0.5, 0.25, 0.1662], ["In", 0.75, 0.0, 0.1662], ["In", 0.5, 0.75, 0.1662], ["In", 0.75, 0.5, 0.1662], ["P", 0.125, 0.125, 0.1246], ["P", 0.375, 0.375, 0.1246], ["P", 0.125, 0.625, 0.1246], ["P", 0.375, 0.875, 0.1246], ["P", 0.625, 0.125, 0.1246], ["P", 0.875, 0.375, 0.1246], ["P", 0.625, 0.625, 0.1246], ["P", 0.875, 0.875, 0.1246], ["In", 0.0027, 0.9937, 0.0821], ["In", 0.2514, 0.2497, 0.0826], ["In", 0.998, 0.4982, 0.0808], ["In", 0.2561, 0.7466, 0.0822], ["In", 0.4968, 0.0023, 0.0817], ["In", 0.7469, 0.2555, 0.0829], ["In", 0.5051, 0.496, 0.0819], ["In", 0.7506, 0.7501, 0.0797], ["P", 0.1228, 0.3652, 0.0386], ["P", 0.3796, 0.1347, 0.0396], ["P", 0.1352, 0.872, 0.0393], ["P", 0.3791, 0.6189, 0.0394], ["P", 0.6369, 0.3856, 0.0384], ["P", 0.8661, 0.1192, 0.0441], ["P", 0.6136, 0.875, 0.0373], ["P", 0.8689, 0.6154, 0.0367], ["In", 0.997, 0.2241, 0.0007], ["In", 0.238, 0.0223, 0.999], ["In", 0.0305, 0.7139, 0.0023], ["In", 0.2661, 0.4787, 0.9989], ["In", 0.5103, 0.2638, 0.9966], ["In", 0.7206, 0.0274, 0.9999], ["In", 0.4969, 0.7401, 0.9932], ["In", 0.7275, 0.5179, 0.9831], ["O", 0.843, 0.5716, 0.9389], ["Nd", 0.2638, 0.9263, 0.5686], ["O", 0.9097, 0.3046, 0.9587], ["O", 0.7354, 0.0649, 0.5379], ["Nd", 0.2334, 0.2401, 0.7919], ["O", 0.6196, 0.4952, 0.6219], ["Nd", 0.6525, 0.6156, 0.8091], ["Nd", 0.7703, 0.2593, 0.5564], ["Nd", 0.1906, 0.9565, 0.8388], ["O", 0.0789, 0.9408, 0.7202], ["O", 0.8083, 0.4812, 0.5539], ["O", 0.3472, 0.5877, 0.8968], ["O", 0.4902, 0.3511, 0.7023], ["O", 0.8033, 0.987, 0.7927], ["Nd", 0.212, 0.7161, 0.9247], ["O", 0.5878, 0.5666, 0.873], ["Nd", 0.6162, 0.3127, 0.6536], ["O", 0.4522, 0.8876, 0.5485], ["O", 0.107, 0.3541, 0.8242], ["Nd", 0.7387, 0.6534, 0.528], ["O", 0.1223, 0.8479, 0.8872], ["O", 0.9503, 0.3804, 0.62], ["O", 0.6255, 0.8645, 0.9108], ["O", 0.0936, 0.5992, 0.8881], ["Nd", 0.4446, 0.428, 0.7618], ["Nd", 0.4833, 0.0078, 0.9147], ["Nd", 0.9909, 0.7234, 0.851], ["Nd", 0.4787, 0.4171, 0.9109], ["Nd", 0.8033, 0.5762, 0.724], ["O", 0.5418, 0.0379, 0.4667], ["O", 0.8692, 0.8385, 0.8861], ["Nd", 0.7255, 0.8596, 0.7512], ["Nd", 0.4821, 0.5882, 0.6649], ["O", 0.8279, 0.9346, 0.7053], ["Nd", 0.7864, 0.7839, 0.9412], ["Nd", 0.4897, 0.4648, 0.5759], ["O", 0.3846, 0.8923, 0.8697], ["O", 0.3687, 0.5704, 0.7197], ["O", 0.8942, 0.2528, 0.7901], ["O", 0.745, 0.2131, 0.6156], ["Nd", 0.4883, 0.7748, 0.4986], ["O", 0.3716, 0.8409, 0.4448], ["O", 0.9126, 0.3667, 0.8804], ["Nd", 0.0204, 0.458, 0.9286], ["O", 0.5311, 0.939, 0.7456], ["O", 0.3568, 0.1075, 0.6913], ["Nd", 0.7596, 0.2241, 0.9243], ["O", 0.3646, 0.3622, 0.823], ["O", 0.3743, 0.5761, 0.6155], ["O", 0.4338, 0.3662, 0.4453], ["Nd", 0.0937, 0.1217, 0.5084], ["Nd", 0.4658, 0.9351, 0.8114], ["Nd", 0.9801, 0.3318, 0.6806], ["Nd", 0.9494, 0.7879, 0.6801], ["O", 0.5719, 0.0512, 0.8559], ["O", 0.6232, 0.8121, 0.8204], ["Nd", 0.7589, 0.4852, 0.8867], ["O", 0.8492, 0.8498, 0.4393], ["O", 0.4655, 0.5946, 0.794], ["Nd", 0.7433, 0.9523, 0.8535], ["O", 0.0438, 0.8672, 0.811], ["Nd", 0.9502, 0.4578, 0.7996], ["O", 0.1227, 0.6762, 0.4434], ["Nd", 0.492, 0.7284, 0.8897], ["O", 0.6155, 0.1402, 0.9669], ["O", 0.6477, 0.3172, 0.8784], ["O", 0.3888, 0.1126, 0.7987], ["O", 0.943, 0.6873, 0.5207], ["O", 0.5438, 0.6208, 0.533], ["O", 0.9812, 0.4575, 0.734], ["Nd", 0.2232, 0.4944, 0.8503], ["O", 0.2969, 0.9482, 0.6307], ["O", 0.1228, 0.099, 0.8826], ["O", 0.0989, 0.1029, 0.8011], ["O", 0.2715, 0.3436, 0.74], ["O", 0.1043, 0.5997, 0.801], ["O", 0.4208, 0.2216, 0.8986], ["Nd", 0.9548, 0.052, 0.7573], ["O", 0.1467, 0.4601, 0.5685], ["O", 0.9819, 0.6573, 0.6175], ["O", 0.0958, 0.918, 0.5244], ["O", 0.8013, 0.6637, 0.6686], ["Nd", 0.5126, 0.2282, 0.4866], ["O", 0.1268, 0.2068, 0.6539], ["O", 0.4384, 0.3271, 0.6229], ["Nd", 0.1695, 0.5221, 0.7227], ["O", 0.6391, 0.6791, 0.7459], ["Nd", 0.4405, 0.7329, 0.7477], ["O", 0.465, 0.7677, 0.6829], ["Nd", 0.9891, 0.4769, 0.529], ["O", 0.3844, 0.3715, 0.9698], ["Nd", 0.7549, 0.2869, 0.7462], ["Nd", 0.5176, 0.2303, 0.838], ["Nd", 0.147, 0.0186, 0.6644], ["Nd", 0.981, 0.8101, 0.5803], ["O", 0.6508, 0.1573, 0.6988], ["Nd", 0.4594, 0.9471, 0.6639], ["Nd", 0.4928, 0.1343, 0.7366], ["O", 0.1421, 0.5909, 0.9735], ["O", 0.9875, 0.9334, 0.6339], ["Nd", 0.7402, 0.0059, 0.4788], ["O", 0.1838, 0.3796, 0.9074], ["O", 0.7492, 0.4651, 0.7761], ["O", 0.575, 0.2701, 0.776], ["O", 0.9991, 0.7989, 0.9541], ["O", 0.1711, 0.7638, 0.5833], ["O", 0.7003, 0.2113, 0.464], ["O", 0.8206, 0.9775, 0.9564], ["Nd", 0.8238, 0.5332, 0.622], ["O", 0.1796, 0.1151, 0.5646], ["O", 0.1176, 0.6926, 0.7], ["Nd", 0.783, 0.065, 0.6616], ["O", 0.9728, 0.4576, 0.4672], ["Nd", 0.9813, 0.2069, 0.847], ["O", 0.6346, 0.6641, 0.9676], ["O", 0.8431, 0.5914, 0.8385], ["O", 0.3009, 0.8392, 0.7854], ["O", 0.6233, 0.9729, 0.6315], ["O", 0.8579, 0.0972, 0.8852], ["O", 0.1041, 0.1131, 0.9708], ["Nd", 0.9957, 0.9751, 0.9204], ["Nd", 0.1039, 0.283, 0.5922], ["O", 0.2499, 0.1942, 0.4741], ["O", 0.1687, 0.4409, 0.666], ["Nd", 0.1163, 0.7839, 0.7598], ["O", 0.6465, 0.4043, 0.9464], ["O", 0.3256, 0.0391, 0.9502], ["O", 0.7705, 0.7739, 0.575], ["O", 0.4, 0.7817, 0.9473], ["O", 0.8996, 0.7366, 0.7451], ["Nd", 0.6413, 0.9201, 0.5703], ["Nd", 0.2388, 0.201, 0.9216], ["Nd", 0.174, 0.5926, 0.6153], ["O", 0.8997, 0.1739, 0.7079], ["Nd", 0.3157, 0.2965, 0.6723], ["O", 0.9577, 0.0245, 0.4681], ["O", 0.5788, 0.3096, 0.5379], ["O", 0.6673, 0.8353, 0.5024], ["Nd", 0.0168, 0.8073, 0.4804], ["O", 0.6145, 0.6356, 0.4458], ["O", 0.9791, 0.2661, 0.5397], ["O", 0.7788, 0.4025, 0.687]]}, "definitions": "The barrier for holes is the channel's valence edge less the insulator's, and that for electrons is the insulator's conduction edge less the channel's. By our own rule, the glass's valence edge passes over one filled level for every 20 anions, which in oxides usually puts it 0.2 to 0.7 eV under the highest, and with nitrogen can put it further. Its conduction edge passes over up to as many empty levels that are spread over fewer than ten atoms.", "run_times": ["r²SCAN and HSE06 on the channel's crystal in our DFT code (8 atoms): 28 s on 16 vCPUs (AMD EPYC).", "melt, quench and vibrations of the glass with PET-MAD, 6 runs (95 atoms): 1,860 to 2,078 s each on 4 vCPUs (AMD EPYC).", "r²SCAN relaxation of the glass in our DFT code, 6 runs (95 atoms): 143 to 691 s each on 16 vCPUs (AMD EPYC, Intel Xeon).", "levels of the glass in our DFT code, once with HSE06 and twice with dielectric-dependent PBE0, 6 runs (95 atoms): 255 to 420 s each on 16 vCPUs (AMD EPYC, Intel Xeon).", "melt and quench of the insulator on the channel with PET-MAD, 10 runs (230 atoms): 624 to 1,561 s each on 16 vCPUs (AMD EPYC, Intel Xeon).", "r²SCAN relaxation of the stack in our DFT code, 10 runs (230 atoms): 299 to 681 s each on 16 vCPUs (AMD EPYC, Intel Xeon)."]}